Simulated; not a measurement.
{"property": "how strain changes a hop's barrier", "host": "rock-salt MgO", "formula": "MgO", "defect": "Li on a site of Mg paired with a vacancy of Mg", "symbol": "Li_Mg–v_Mg", "method": "Plane-wave PAW DFT, in a supercell of 160 sites with one k-point away from Γ, Gaussian smearing of 0.01 eV and no symmetry, at 0 K and without vibrations, dispersion or spin–orbit coupling. The starts are the lowest form and the highest saddle of the lowest path for long-range travel that a search with elastic bands had found in r²SCAN, without strain and with an older build. That path keeps the vacancy within 4.3 Å of the guest. r²SCAN relaxed the atoms to 0.005 eV/Å without strain, and to 0.01 at each strain of the series. The saddle, to twice those forces, came from a minimum-mode search that tested its curvature and order once but not its ends, and was mostly followed by relaxations across that mode and our own Newton steps along it. HSE06 and PBEsol each moved the atoms again, without strain. Each method has its own lattice and elastic constants, and its cutoff's middle is 570 eV in r²SCAN, 510 eV in HSE06 and 510 eV in PBEsol. Each relaxed cell was searched for lower electronic states. A strained one starts from the unstrained structure and magnetic order, so another form may come lower under strain. Dipoles come from the stress less the perfect supercell's, averaged over the defect's own symmetry. Charged formation energies have Kumagai and Oba's correction, with r²SCAN's static permittivity and its slope in the strain. Their dipoles take the band edge's own slope, in place of the program's estimated offset. A barrier is a plain difference of energies.", "known_error": "This kind missed its check against measurements. The main methods missed five measured migration volumes, all small, by 93% of their mean size on average. Only one was in a host with a gap, germanium, where r²SCAN has the right sign but over twice the size. No saddle's anisotropy was checked. A migration volume can depend on the supercell's size, mostly in oxides and Ge. In r²SCAN a larger supercell changed 13 of 77 migration volumes by over 10% and 0.5 Å³, with a median of 19% among those. Ten of them were among the 32 in oxides, and two among the five in Ge.", "definitions": "Strain and stress are positive in tension. The conventional cell's a lies along x and its b in the plane of x and y, and tensors are listed as xx, yy, zz, yz, xz and xy. The elastic dipole is minus the formation energy's slope in the strain, with the atoms' chemical potentials fixed. The relaxation volume is that energy's slope in the pressure, where 1 Å³ is 6.24 meV/GPa. It's the crystal's change of volume at a fixed number of sites. An atom's listed neighbours are only its nearest, and may leave out bonds that are over about a tenth longer. So these volumes and the series leave out the new site that a vacancy's atom may take elsewhere, which its formation volume and enthalpy would include. A charged defect's values depend on where its electrons go, and have the Fermi level tied to the valence band's top unless they name the conduction band. Where a strain splits either edge, dipoles and slopes take its mean. The barrier is the saddle's energy over the lowest form's, which needn't lie beside it, and leaves out the defect's formation. The migration dipole is the saddle's less the mean over the lowest form's orientations, and a positive migration volume means that pressure raises the barrier. Under biaxial strain the crystal is a film on the named plane with a free face, and under uniaxial stress a bar along the named direction with free sides, both by linear elasticity. Slopes are for the printed orientation under each equivalent plane or direction. The series takes at each sign the one that lowers the energy most, as if the defect could turn, and does so for the form and the saddle separately, so it gives the easiest copy of this hop, which needn't be enough for long-range travel. The barrier's slopes hold only while a strain splits the lowest form's orientations by less than kT.", "notes": ["The guest and the vacancy have formal charges of one sign, so the pair may not stay together.", "Another form lay within 0.15 eV of the lowest, and could fall below it under strain.", "At the charge -3: In the search this pair lay above its separated parts at every Fermi level, so it isn't bound, and would last only while they can't move.", "This charge needn't be the stable one at a given Fermi level.", "In r²SCAN the correction for the charge's images gives +5 Å³ of the relaxation volume of the lowest form, which is less sure for that.", "In r²SCAN the correction for the charge's images gives +5 Å³ of the relaxation volume of the saddle, which is less sure for that."], "host_crystal": {"space_group": "Fm-3m", "a_b_c_Å": {"r²SCAN": [4.204, 4.204, 4.204], "HSE06": [4.202, 4.202, 4.202], "PBEsol": [4.215, 4.215, 4.215]}, "volume_per_atom_Å3": {"r²SCAN": 9.29, "HSE06": 9.27, "PBEsol": 9.36}, "bulk_modulus_GPa": {"r²SCAN": 167, "HSE06": 167, "PBEsol": 157}, "elastic_constants_in_r²SCAN_GPa": {"C11": 310, "C12": 95, "C44": 157}, "band_gap_eV": {"r²SCAN": 5.69, "HSE06": 6.55, "PBEsol": 4.62}, "gap_under_pressure_meV_per_GPa": {"r²SCAN": 61.2, "HSE06": 64.5, "PBEsol": 61.0}}, "lowest_form": {"charge": -3, "net_spin_μB": 0, "structure_in_r²SCAN": {"point_group_within_0.1_Å": "4mm", "in_words": "One Li has 1 O at 1.94 Å and 5 O at 2.17 to 2.20 Å, and lies on a site of Mg, which in the perfect crystal has 6 neighbours at a mean 2.10 Å. A site of Mg, which in the perfect crystal has 6 neighbours at a mean 2.10 Å, is empty, with 6 O at 2.22 to 2.25 Å from its middle.", "nearest_atoms_Å": ["Li 0.00 0.00 -2.08", "O 0.00 0.00 -0.14", "O -2.17 0.00 -2.13", "O 0.00 2.17 -2.13", "O 0.00 -2.17 -2.13", "O 2.17 0.00 -2.13", "O 0.00 0.00 -4.28", "O 0.00 2.24 2.08", "O 0.00 0.00 4.32", "O 0.00 -2.25 2.08", "O 2.24 0.00 2.08", "O -2.24 0.00 2.08"]}, "Bader_charges_and_volumes_in_r²SCAN": "Li +0.89 e and 2.8 Å³; the perfect host's Mg +1.74 e and 4.4 Å³; the perfect host's O -1.74 e and 14.1 Å³", "elastic_dipole_eV": {"r²SCAN": [7.7, 7.7, 4.9, 0.0, 0.0, 0.0], "HSE06": [8.3, 8.3, 5.6, 0.0, 0.0, 0.0], "PBEsol": [7.1, 7.1, 4.5, 0.0, 0.0, 0.0]}, "relaxation_volume_Å3": {"r²SCAN": 6.5, "HSE06": 7.1, "PBEsol": 6.3}, "relaxation_volume_with_the_Fermi_level_at_the_conduction_band_Å3": {"r²SCAN": -22.9, "HSE06": -23.8, "PBEsol": -23.0}}, "saddle": {"charge": -3, "net_spin_μB": 0, "structure_in_r²SCAN": {"point_group_within_0.1_Å": "1", "in_words": "One Li has 3 O at 1.95 to 2.03 Å, 2 O at 2.25 to 2.27 Å, 1 Mg at 2.40 Å and 3 Mg at 2.69 to 2.74 Å, and lies 0.32 Å from a site of Mg, which in the perfect crystal has 6 neighbours at a mean 2.10 Å. One Mg lies between the sites, with 2 O at 1.81 to 1.87 Å, 2 O at 2.08 to 2.15 Å, 1 Li at 2.40 Å and 1 Mg at 2.40 Å. A site of Mg, which in the perfect crystal has 6 neighbours at a mean 2.10 Å, is empty, with 6 O at 2.13 to 2.32 Å from its middle. A second has the same distances. The host's other largest moves are O by 0.32 Å.", "nearest_atoms_Å": ["Li -1.61 0.87 -0.90", "Mg 0.17 -0.21 0.28", "O 0.86 0.93 -0.94", "O 0.69 -1.52 1.51", "O -3.56 0.74 -0.76", "O -1.40 0.74 -2.90", "O -1.40 2.88 -0.76", "O -1.40 0.64 1.35", "O -1.40 -1.35 -0.64", "O 2.93 0.71 1.34", "O 2.93 -1.37 -0.73", "O 0.72 2.96 1.35", "O 0.72 0.71 3.60", "O 0.73 -1.37 -2.98", "O 0.72 -3.63 -0.74", "Mg -1.50 -1.48 1.45", "Mg -3.47 0.72 -2.84", "Mg -3.47 2.82 -0.74", "Mg -1.36 2.81 -2.83"]}, "Bader_charges_and_volumes_in_r²SCAN": "Li +0.88 e and 2.8 Å³; Mg +1.72 e and 5.1 Å³", "elastic_dipole_eV": {"r²SCAN": [11.7, 13.1, 13.0, -6.7, -1.7, 1.3], "HSE06": [12.6, 13.8, 13.7, -6.5, -1.7, 1.3], "PBEsol": [10.9, 12.2, 12.2, -6.3, -1.4, 1.4]}, "relaxation_volume_Å3": {"r²SCAN": 12.1, "HSE06": 12.8, "PBEsol": 12.0}, "relaxation_volume_with_the_Fermi_level_at_the_conduction_band_Å3": {"r²SCAN": -17.3, "HSE06": -18.2, "PBEsol": -17.3}}, "hop": {"largest_moves_between_its_ends": "Mg by (0.0, 1.9, 1.9) Å", "barrier_eV": {"r²SCAN": 1.45, "HSE06": 1.4, "PBEsol": 1.38}, "migration_dipole_eV": {"r²SCAN": [5.0, 6.4, 6.3, -6.7, -1.7, 1.3], "HSE06": [5.2, 6.4, 6.3, -6.5, -1.7, 1.3], "PBEsol": [4.7, 6.0, 6.0, -6.3, -1.4, 1.4]}, "migration_volume_Å3": {"r²SCAN": 5.7, "HSE06": 5.7, "PBEsol": 5.7}, "slopes_of_the_barrier": {"meV_per_%_of_biaxial_strain": {"(0 0 1)": {"r²SCAN": -75, "HSE06": -75, "PBEsol": -70}, "(0 1 0)": {"r²SCAN": -73, "HSE06": -74, "PBEsol": -70}, "(1 0 0)": {"r²SCAN": -97, "HSE06": -93, "PBEsol": -92}}, "meV_per_%_of_strain_under_uniaxial_stress": {"[1 1 0]": {"r²SCAN": -50, "HSE06": -50, "PBEsol": -48}, "[1 -1 0]": {"r²SCAN": -21, "HSE06": -22, "PBEsol": -18}, "[1 0 -1]": {"r²SCAN": -53, "HSE06": -53, "PBEsol": -48}, "[0 1 1]": {"r²SCAN": 24, "HSE06": 24, "PBEsol": 24}, "[1 0 1]": {"r²SCAN": -17, "HSE06": -17, "PBEsol": -18}, "[0 1 -1]": {"r²SCAN": -116, "HSE06": -113, "PBEsol": -110}}}, "classical_rates_with_an_assumed_prefactor_of_1e13_per_s": {"at_400_°C": {"log10_of_hops_per_s": {"r²SCAN": 2.1, "HSE06": 2.5, "PBEsol": 2.6}, "factor_at_1_GPa_of_pressure": {"r²SCAN": 0.54, "HSE06": 0.54, "PBEsol": 0.54}, "range_of_the_methods_in_decades": 0.5}}}, "agreement_of_the_methods": "Each of the defect's volumes and slopes has 3 methods. Of the 14 that aren't close to zero, they agree on every sign, and their range is a median 5% of the largest size.", "series_in_r²SCAN": {"hydrostatic_pressure": {"volume_change_%": [-1.5, 0.0, 1.5], "pressure_GPa": [2.58, 0.0, -2.42], "lowest_form": {"mean_distance_from_Li_to_its_2_nearest_O_Å": [2.046, 2.056, 2.066], "mean_distance_from_an_empty_site_of_Mg_to_its_neighbours_Å": [2.224, 2.24, 2.255]}, "saddle": {"mean_distance_from_Li_to_its_3_nearest_O_Å": [1.992, 1.999, 2.007], "mean_distance_from_an_empty_site_of_Mg_to_its_neighbours_less_any_that_has_left_its_site_Å": [2.218, 2.231, 2.244]}, "barrier_eV": [1.538, 1.449, 1.362]}, "biaxial_strain_on_(0 0 1)_unless_another_is_named": {"strain_%": [-2.0, -1.0, 0.0, 1.0, 2.0], "stress_GPa": [-7.88, -3.7, 0.0, 3.26, 6.12], "volume_change_per_unit_strain": 1.39, "lowest_form": {"plane": ["(0 1 0)", "(0 1 0)", null, "(0 0 1)", "(0 0 1)"], "mean_distance_from_Li_to_its_2_nearest_O_Å": [2.019, 2.037, 2.056, 2.07, 2.084], "mean_distance_from_an_empty_site_of_Mg_to_its_neighbours_Å": [2.212, 2.226, 2.24, 2.254, 2.269]}, "saddle": {"plane": ["(0 1 0)", "(0 1 0)", null, "(1 0 0)", "(1 0 0)"], "mean_distance_from_Li_to_its_3_nearest_O_Å": [1.991, 1.995, 1.999, 2.009, 2.018], "mean_distance_from_an_empty_site_of_Mg_to_its_neighbours_less_any_that_has_left_its_site_Å": [2.205, 2.218, 2.231, 2.243, 2.255]}, "barrier_eV": [1.602, 1.531, 1.449, 1.381, 1.313]}, "uniaxial_stress_along_[1 1 0]_unless_another_is_named": {"strain_%": [-1.0, 0.0, 1.0], "stress_GPa": [-3.4, 0.0, 3.19], "volume_change_per_unit_strain": 0.66, "lowest_form": {"direction": ["[1 0 -1]", null, "[1 1 0]"], "mean_distance_from_Li_to_its_2_nearest_O_Å": [2.048, 2.056, 2.063], "mean_distance_from_an_empty_site_of_Mg_to_its_neighbours_Å": [2.233, 2.24, 2.247]}, "saddle": {"direction": ["[0 1 1]", null, "[0 1 -1]"], "mean_distance_from_Li_to_its_3_nearest_O_Å": [1.995, 1.999, 2.003], "mean_distance_from_an_empty_site_of_Mg_to_its_neighbours_less_any_that_has_left_its_site_Å": [2.224, 2.231, 2.236]}, "barrier_eV": [1.432, 1.449, 1.348]}}, "run_times": ["r²SCAN relaxation and search for lower states of the perfect supercell, in the DFT code (160 atoms): 104 s on 8 vCPUs (AMD EPYC).", "r²SCAN relaxation and search for lower states, in the DFT code (159 atoms): 161 s on 8 vCPUs (AMD EPYC 9755).", "r²SCAN relaxations and searches for lower states under strain of the perfect supercell, in the DFT code, 8 runs (160 atoms): 140 to 324 s each on 8 vCPUs (AMD EPYC).", "r²SCAN relaxations and searches for lower states under strain, in the DFT code (159 atoms): 915 s on 8 vCPUs (Intel Xeon).", "r²SCAN saddle search and search for lower states, in the DFT code (159 atoms): 703 s on 8 vCPUs (Intel Xeon).", "r²SCAN saddle searches and searches for lower states under strain, in the DFT code (159 atoms): 959 s on 8 vCPUs (Intel Xeon).", "HSE06 relaxation and search for lower states of the perfect supercell, in the DFT code (160 atoms): 27 s on one H100.", "HSE06 relaxation and search for lower states, in the DFT code (159 atoms): 27 s on one H100.", "HSE06 saddle search and search for lower states, in the DFT code (159 atoms): 25 s on one H100.", "PBEsol relaxation and search for lower states of the perfect supercell, in the DFT code (160 atoms): 60 s on 8 vCPUs (AMD EPYC).", "PBEsol relaxation and search for lower states, in the DFT code (159 atoms): 307 s on 8 vCPUs (Intel Xeon).", "PBEsol saddle search and search for lower states, in the DFT code (159 atoms): 175 s on 8 vCPUs (Intel Xeon)."]}